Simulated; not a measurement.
{"formula": "Cs2CrVBr6", "space_group": "C2/m", "property": "relaxed structure and formation energy", "method": {"name": "r²SCAN+U+rVV10 (U = 1 eV on Cr and 1 eV on V)", "program": "dft", "known_error": "On oxides and halides with a U in our tests, it missed measured formation enthalpies by 0.03 eV per atom and volumes by 2% on average. Its competing phases and elements may have used any of our builds. Put on one zero, their energies agreed within 0.13 meV per atom in nine of ten, but about one magnetic run in fifty ended in another state."}, "notes": ["A learned potential took the relaxation's first steps, and DFT finished it. No distortion of lower symmetry was looked for, except any that an order of spins or orbitals brings, so the crystal may be unstable against one.", "The hull is built from a list of measured and predicted phases of these elements, in the same method. Most of those were relaxed by a learned potential and then loosely by DFT, which in a few left the potential's cell as it was.", "The energies of the metals with a U, and of O₂, F₂ and Cl₂, each have a shift that is fitted to measured formation enthalpies.", "A label such as Br1 counts that element's sites, in the structure's order.", "The formation energy is relative to bcc Cs, Cr's fitted energy, V's fitted energy and solid Br₂.", "Our list of phases has no other structure of this formula, so none was compared.", "Its gap is called direct or indirect in the zone of the magnetic cell, which is twice as large as the crystal's primitive cell and folds its bands.", "In our tests on five chlorides and bromides, the gap in r²SCAN with a U was up to 1.5 eV too narrow.", "r²SCAN+U+rVV10 can choose the wrong magnetic order, or give one to a crystal that really has none."], "caution": "Some of these results are doubtful; see the notes after them.", "structure": {"cell": {"a": 13.223, "b": 7.438, "c": 6.356, "beta": 91.54}, "sites": [["Cs", "4i", 0.3278, 0, 0.2464], ["Cr", "2a", 0, 0, 0], ["V", "2c", 0, 0, 0.5], ["Br", "4i", 0.1703, 0, 0.7294], ["Br", "8j", 0.0756, 0.243, 0.2443]], "relaxed_in": "r²SCAN+U+rVV10 (U = 1 eV on Cr and 1 eV on V)", "before_relaxation": {"source": "a calculated one, made by putting other elements into a structure from the Materials Project or the Crystallography Open Database and relaxing it with the learned potential PET-OMat", "space_group": "C2/m", "cell": {"a": 13.519, "b": 7.714, "c": 6.654, "beta": 91.31}, "sites": [["Cs", "4i", 0.3233, 0, 0.2505], ["Cr", "2a", 0, 0, 0], ["V", "2c", 0, 0, 0.5], ["Br", "4i", 0.1657, 0, 0.7192], ["Br", "8j", 0.0698, 0.2312, 0.2455]]}}, "values": {"formation_energy_eV_per_atom": -1.535, "energy_above_hull_meV_per_atom": 2, "band_gap_eV": 1.33, "gap_is_direct": false, "least_direct_gap_eV": 1.35, "density_g_per_cm3": 4.51, "volume_Å3_per_atom": 31.24, "magnetic_order": "antiferromagnetic", "kind_of_order_is_decided_in_this_method": false, "net_moment_μB_per_formula_unit": 0.0, "dimensions_of_bonding": 3, "is_polar": false, "nearest_neighbours_Å": {"Cr–Br": 2.57, "V–Br": 2.64, "Cs–Br": 3.72}, "neighbours": {"Cs": "12 Br at 3.72 to 3.94 Å [CsBr₁₂ anticuboctahedron]", "Cr": "6 Br (4 at 2.57 and 2 at 2.87 Å) and 2 V at 3.18 Å [CrBr₆ octahedron, uneven bonds, angles 86 to 94°]", "V": "6 Br (4 at 2.64 and 2 at 2.65 Å) and 2 Cr at 3.18 Å [VBr₆ octahedron, angles 86 to 94°]", "Br1": "1 V at 2.65 Å, 1 Cr at 2.87 Å (V–Br–Cr 70°) and 4 Cs (2 at 3.72, 1 at 3.76 and 1 at 3.84 Å)", "Br2": "1 Cr at 2.57 Å, 1 V at 2.64 Å (Cr–Br–V 75°) and 4 Cs (2 at 3.79, 1 at 3.90 and 1 at 3.94 Å)"}, "lowest_mixture_of_other_formulas": [{"formula": "CsCrBr3", "space_group": "C2/c", "share_of_atoms": 0.5, "formation_energy_eV_per_atom": -1.456, "structure_is_from": "the Materials Project"}, {"formula": "CsVBr3", "space_group": "P6_3/mmc", "share_of_atoms": 0.5, "formation_energy_eV_per_atom": -1.617, "structure_is_from": "the Materials Project"}], "energy_above_that_mixture_meV_per_atom": 2}, "notes_on_the_results": {"notes": ["Through its 6 Br, Cr shares faces with 2 V. Through its 6 Br, V shares faces with 2 Cr. That count leaves out Cs.", "The magnetic order is undecided, since the lowest states are too close to rank with confidence.", "The gap depends on the order: in r²SCAN+U+rVV10 and on the same k-points, another state, with a net moment of 1.0 μB per formula unit, has a gap that is 0.14 eV narrower.", "Occupations of the d shells' natural orbitals, out of 1 for each spin, with U = 1 eV on Cr and 1 eV on V: Cr, majority 0.99 × 3, 0.98, 0.30 and minority 0.17, 0.10, 0.07, 0.04 × 2; V, majority 0.99 × 2, 0.97, 0.18, 0.17 and minority 0.14, 0.13, 0.05, 0.03 × 2.", "The electrons with a U may settle in several states, and this is the lowest that a search found in this cell."]}, "run_times": {"relaxation_and_ground_state": ["The learned potential PET-OMat, first guess at the structure, which DFT may not use (10 atoms): 11 s on 4 vCPUs (AMD EPYC).", "r²SCAN+U+rVV10 single point, 7 runs (10 atoms, spin-polarised): from 14 s (36 k-points, light settings) to 25 s (30 k-points) on 4 vCPUs (Intel Xeon), summing to 2.1 min.", "r²SCAN+U+rVV10 single point, 12 runs (spin-polarised): from 6 s (20 atoms, 18 k-points, light settings) to 28 s (20 atoms, 72 k-points) on 16 vCPUs (Intel Xeon), summing to 2.6 min.", "r²SCAN+U+rVV10 search for the lowest filling of the orbitals, 2 runs (spin-polarised, light settings): 32 s (10 atoms, 9 k-points) and 40 s (20 atoms, 4 k-points) on 4 vCPUs (Intel Xeon).", "r²SCAN+U+rVV10 relaxation, 5 runs (spin-polarised): from 14 s (10 atoms, 120 k-points, 2 steps) to 21 s (10 atoms, 30 k-points, 6 steps) on 16 vCPUs (Intel Xeon), summing to 88 s.", "r²SCAN+U+rVV10 single point with band energies, 2 runs (20 atoms, 72 k-points, spin-polarised): 37 s (bands at 14 k-points) and 70 s (bands at 71 k-points) on 16 vCPUs (Intel Xeon).", "Together these used 1.8 vCPU-hours."]}}